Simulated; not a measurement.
{"series": "In adatoms on TiN(111), with different endings", "what_changes": "the surface's ending", "about": "These values are gathered from the members' own records, and the series may have further members that aren't given here. A pair of members is compared in the methods that have both. The methods disagree on it if two put it in opposite orders, each by more than any stated margin, and it's otherwise too close to tell if one is within that margin. Signs are counted likewise. A percentage is null where the mean size is within the margin. Agreement between methods doesn't show that they're right.", "quantities": [{"quantity": "barrier for hopping, in the easiest direction, in eV", "methods_and_checks": ["Plane-wave PAW in the DFT code. Sites and paths were searched on a learned potential that was corrected to each member's first method, and were converged in every semilocal one, while any hybrid's values are single points. A barrier for hopping is the highest saddle on the lowest route that was found from the adatom's lowest site to a copy of it, less that site's energy. On flat faces, mostly of metals, r²SCAN+rVV10's barriers have a median error of 26% against 87 measurements, which misses our mark of 20%. Only 9 of them weren't on metals."], "members": [{"member": "TiN(111), with a full layer of F in the places of the next N", "r²SCAN+rVV10": 0.078, "rev-vdW-DF2": 0.056, "RPBE": 0.052}, {"member": "TiN(111), with a full layer of NH in the places of the next N", "note": "Its own record lists a doubt. The search's lowest site opens no bond of the surface's caps. A separate start, with the atom inside one of the surface's bonds to H, ended with one N–H bond open, 0.87 eV higher in r²SCAN+rVV10. That is only a local minimum, and other such structures, which can be far lower, weren't sought.", "r²SCAN+rVV10": 0.255, "rev-vdW-DF2": 0.217, "RPBE": 0.195}, {"member": "TiN(111), with a full layer of O in the places of the next N", "r²SCAN+rVV10": 0.056, "rev-vdW-DF2": 0.042, "RPBE": 0.024}, {"member": "bare TiN(111), ending in Ti", "note": "Its own record lists a doubt.", "rev-vdW-DF2": 0.094, "r²SCAN+rVV10": 0.078, "RPBE": 0.072}], "agreement": {"margin": 0.02, "all methods": {"on_each_member's_sign": {"agree": 4, "disagree": 0}, "on_each_pair's_order": {"agree": 4, "disagree": 0, "too_close_to_tell": 2}}, "rev-vdW-DF2 against r²SCAN+rVV10": {"on_each_member's_sign": {"agree": 4, "disagree": 0}, "on_each_pair's_order": {"agree": 4, "disagree": 0, "too_close_to_tell": 2}, "mean_difference": -0.0145, "mean_absolute_difference_as_percent_of_the_mean_size": 19.3, "mean_absolute_difference_in_changes_between_members_as_percent_of_their_mean_size": 28.5}, "RPBE against r²SCAN+rVV10": {"on_each_member's_sign": {"agree": 4, "disagree": 0}, "on_each_pair's_order": {"agree": 5, "disagree": 0, "too_close_to_tell": 1}, "mean_difference": -0.031, "mean_absolute_difference_as_percent_of_the_mean_size": 26.6, "mean_absolute_difference_in_changes_between_members_as_percent_of_their_mean_size": 28.1}}}, {"quantity": "adsorption energy, in eV", "methods_and_checks": ["Plane-wave PAW in the DFT code. Sites and paths were searched on a learned potential that was corrected to each member's first method, and were converged in every semilocal one, while any hybrid's values are single points. An adsorption energy is from the clean slab and the free atom, and is negative where the atom binds. Against 26 measured adsorption energies of metal atoms, nearly all on metals, r²SCAN+rVV10's median error is 26% (0.53 eV; always guessing the measured median gives 15%), and it binds too strongly in 21. That misses our mark of 10%."], "members": [{"member": "TiN(111), with a full layer of F in the places of the next N", "r²SCAN+rVV10": -0.91, "rev-vdW-DF2": -1.061, "RPBE": -0.742}, {"member": "TiN(111), with a full layer of NH in the places of the next N", "note": "Its own record lists a doubt. The search's lowest site opens no bond of the surface's caps. A separate start, with the atom inside one of the surface's bonds to H, ended with one N–H bond open, 0.87 eV higher in r²SCAN+rVV10. That is only a local minimum, and other such structures, which can be far lower, weren't sought.", "r²SCAN+rVV10": -2.007, "rev-vdW-DF2": -1.898, "RPBE": -1.171}, {"member": "TiN(111), with a full layer of O in the places of the next N", "r²SCAN+rVV10": -2.765, "rev-vdW-DF2": -2.779, "RPBE": -2.187}, {"member": "bare TiN(111), ending in Ti", "note": "Its own record lists a doubt.", "rev-vdW-DF2": -3.061, "r²SCAN+rVV10": -3.271, "RPBE": -2.553}], "agreement": {"margin": 0.02, "all methods": {"on_each_member's_sign": {"agree": 4, "disagree": 0}, "on_each_pair's_order": {"agree": 6, "disagree": 0}}, "rev-vdW-DF2 against r²SCAN+rVV10": {"on_each_member's_sign": {"agree": 4, "disagree": 0}, "on_each_pair's_order": {"agree": 6, "disagree": 0}, "mean_difference": 0.0385, "mean_absolute_difference_as_percent_of_the_mean_size": 5.4, "mean_absolute_difference_in_changes_between_members_as_percent_of_their_mean_size": 15.4}, "RPBE against r²SCAN+rVV10": {"on_each_member's_sign": {"agree": 4, "disagree": 0}, "on_each_pair's_order": {"agree": 6, "disagree": 0}, "mean_difference": 0.575, "mean_absolute_difference_as_percent_of_the_mean_size": 25.7, "mean_absolute_difference_in_changes_between_members_as_percent_of_their_mean_size": 27.3}}}]}